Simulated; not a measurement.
{"formula": "Pb5S2I6", "space_group": "C2/m", "property": "the gap's shift by zero-point motion and by warming, and its slope", "method": {"name": "the gap with temperature, starting from the crystal as relaxed in r²SCAN+rVV10", "program": "VASP 6.6.1; our DFT code; the learned potential PET-OMAD; the learned potential PET-MAD", "settings": {"functional": "r2SCAN"}, "run_in": "r²SCAN", "in_general": "Second-order perturbation theory (Allen, Heine and Cardona, non-adiabatic) shifts the ground state's band edges by PBEsol's or r²SCAN's harmonic phonons, corrected for long polar waves. Thermal expansion comes from a learned potential, which relaxes the crystal itself, and its effect from the ground state's method. Anharmonicity, spin–orbit coupling and excitons are omitted. PBE's zero-point shifts mostly lie within 25% of measured ones (Miglio and others, 2020), and slopes are usually too gentle. A run that names no functional takes r²SCAN where the tool allows that for the crystal, and otherwise PBEsol. In our tests on 15 crystals, r²SCAN's zero-point shifts were 40% over measured ones at the median. PBEsol's shifts are ABINIT's or Quantum ESPRESSO 7.5's, with our own pseudopotentials. r²SCAN's are VASP's, from displaced supercells. Our scripts join the sums and work out α, the expansion, supercells' force constants and, outside ABINIT, the longest waves."}, "caution": "Some of these results are doubtful; see the notes after them.", "values": {"zero-point_shift_of_the_gap_with_r²SCAN's_phonons_in_meV": null, "shift_of_the_gap_at_300_K_from_the_static_crystal's_with_r²SCAN's_phonons_in_meV": null, "change_of_the_gap_with_temperature_near_300_K_with_r²SCAN's_phonons_in_meV/K": null, "change_of_the_gap_with_temperature_near_300_K_at_a_fixed_lattice_with_r²SCAN's_phonons_in_meV/K": -0.609, "zero-point_shift_of_the_gap_at_a_fixed_lattice_with_r²SCAN's_phonons_in_meV": -101, "shift_of_the_gap_at_300_K_at_a_fixed_lattice_with_r²SCAN's_phonons_in_meV": -248, "band_gap_at_300_K_with_r²SCAN's_phonons_in_eV": null, "Fröhlich_coupling_α_of_the_more_strongly_coupled_carrier_with_r²SCAN's_phonons": 3.0}, "structure": {"cell": {"a": 14.4, "b": 4.451, "c": 14.642, "beta": 98.04}, "sites": [["Pb", "2a", 0, 0, 0], ["Pb", "4i", 0.127, 0, 0.4637], ["Pb", "4i", 0.216, 0, 0.7606], ["S", "4i", 0.281, 0, 0.5951], ["I", "4i", 0.1193, 0, 0.2036], ["I", "4i", 0.3633, 0, 0.0645], ["I", "4i", 0.4268, 0, 0.3557]], "relaxed_in": "r²SCAN+rVV10", "starting_structure": "a measured one from the Crystallography Open Database"}, "notes_on_the_results": {"notes": ["The gap with temperature, by the non-adiabatic theory of Allen, Heine and Cardona in VASP, with r²SCAN's electrons and harmonic phonons in the ground state's own cell. Between the ground state's band edges this calculation has a gap of 2.11 eV.", "At a fixed lattice, zero-point motion moves the valence edge (at the zone-boundary point k = (1, 0, 0)) by +57 meV and the conduction edge (at the zone-boundary point k = (1, 0, 0)) by −44, and so the gap by −101. At 300 K these are +161, −87 and −248 meV.", "For comparison, the long-range field of polar phonons alone would bind a hole by 44 meV (α = 3, with ⟨√m⟩² = 0.91 electron masses), and an electron by 38 meV (α = 2.6, with ⟨√m⟩² = 0.67 electron masses). That is Fröhlich's αħω, with ε∞ = 7.0, ε₀ = 23.9 and a mean polar phonon of 15 meV. The Born charges and ε∞ are by perturbation theory in our DFT code, with r²SCAN.", "The phonons' mean energy is 11 meV. The atoms' root mean square displacements along one axis at 0 and 300 K are, in pm: S 5.5 and 13.7; I 5.0 and 16.4; Pb 4.4 and 16.5.", "The crystal distorts, or has imaginary modes at rest or under a slight strain, in the learned potential PET-OMAD, which relaxes the structure in place of DFT. The thermal expansion is left out, since in the learned potential PET-MAD, which relaxes the structure in place of DFT, the crystal's phonons, averaged over its pulls and pushes, have an imaginary mode of 8i cm⁻¹. It may be unstable, or turn so under a slight strain, but a potential can also invent such a mode.", "Without the expansion there are no totals. At a fixed lattice, the gap changes by −0.609 meV/K near 300 K.", "The phonons were calculated in one supercell, of 65 atoms and with one wave vector for its electrons, and interpolated to a mesh of 16×16×6, with a correction for longer polar waves. Halving that mesh moves the shifts at 0 and 300 K by 28 and 10 meV, and the slope by 0.07 meV/K. The sum's broadening, of 20 meV, makes the polar phonons' part of the slope a tenth or two too steep. Spin–orbit coupling is left out, which with I and Pb can change an edge and its shift."]}, "run_times": {"this_calculation": ["Our DFT code, r²SCAN single point (13 atoms, 40 k-points): 11 s on 4 vCPUs (Intel Xeon).", "Our DFT code, r²SCAN DFPT permittivity and Born charges with their ground state (13 atoms, 40 k-points, further k-points of its own for the field's response): 62 s on 16 vCPUs (Intel Xeon).", "The learned potential PET-OMAD, relaxation, and quasi-harmonic phonons in supercells (13-atom unit cell): 2.0 min on 4 vCPUs (AMD EPYC).", "The learned potential PET-MAD, relaxation, and quasi-harmonic phonons in supercells (13-atom unit cell): 2.4 min on 4 vCPUs (AMD EPYC).", "Our DFT code, r²SCAN+rVV10 single point with band energies, 2 runs (13 atoms, 24 k-points): 8 s (bands at 22 k-points) and 9 s (bands at 16 k-points) on 16 vCPUs (Intel Xeon).", "Our DFT code, r²SCAN+rVV10 single point with band energies (13 atoms, 24 k-points, bands at 15 k-points): 10 s on 4 vCPUs (AMD EPYC)."]}}